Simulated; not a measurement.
{"formula": "Hf3Zr3IrBi2", "space_group": "P-62m", "property": "orbital make-up of the electronic states", "method": {"name": "r²SCAN, with Löwdin's projections of the states", "program": "our DFT code", "known_error": "In our tests on 61 crystals, our DFT code and VASP agreed within 0.05 eV on a centre and 1 point on a share nine times in ten, but another choice of orbitals often changes a share by 10 to 60% of itself, and typically moves a centre by 0.1 eV, or by 0.3 for an early metal's d and 0.7 for a metal's p."}, "notes": ["Our DFT code projects the states on free atoms' orbitals, made orthogonal by Löwdin's method, and our own script averages over energy, so counts and shares are approximate.", "A shell's centre is the mean energy of the middle 80% of its filled states, over all its element's atoms, and its marks are the means around their 10% and 90% points. Its count includes its share of the bonds, so a formally empty shell has one too.", "Energies are from the Fermi level, and states are counted down to −12 eV, or −17 for Hf 5d, Zr 4d, Bi 6s and Bi 6p. A shell may have gaps between its marks, so its centre is a mean and needn't be a level. Weight in a distant band can pull a mark far out, and the centre too.", "Densities of states are of both spins, and are converged to about 5%, except beside narrow peaks and in dips. Those at the Fermi level are averaged over about 0.1 eV, so beside a steep edge they take in its tail.", "The rest of the states lies in shells that aren't named, such as most elements' outer s, or in no orbital, as between the atoms. Most metals' empty p shells aren't projected on, so their neighbours' counts and shares take in part of that weight.", "These states are calculated without spin–orbit coupling, which would split Bi 6p, Hf 5d and Ir 5d."], "structure": {"cell": {"a": 7.927, "c": 3.685}, "sites": [["Hf", "3f", 0.2427, 0, 0], ["Zr", "3g", 0.6021, 0, 0.5], ["Ir", "1b", 0, 0, 0.5], ["Bi", "2c", "1/3", "2/3", 0]], "relaxed_in": "r²SCAN", "starting_structure": "a calculated one from the Open Quantum Materials Database"}, "values": {"filled_shells": {"Hf 5d": {"electrons_per_atom": 3.0, "centre_eV": -2.05, "lower_mark_eV": -4.6, "upper_mark_eV": -0.3}, "Zr 4d": {"electrons_per_atom": 3.2, "centre_eV": -1.73, "lower_mark_eV": -4.9, "upper_mark_eV": -0.3}, "Ir 5d": {"electrons_per_atom": 7.8, "centre_eV": -3.5, "lower_mark_eV": -4.4, "upper_mark_eV": -1.9}, "Bi 6s": {"electrons_per_atom": 1.6, "centre_eV": -11.88, "lower_mark_eV": -12.5, "upper_mark_eV": -9.6}, "Bi 6p": {"electrons_per_atom": 3.6, "centre_eV": -3.65, "lower_mark_eV": -5.2, "upper_mark_eV": -1.5}}, "states_at_the_fermi_level_per_eV_per_atom": 0.59, "mean_states_per_eV_per_atom_in_ranges_from_the_fermi_level": {"−1.5 to 0 eV": 0.93, "−0.3 to 0 eV": 0.7, "0 to 0.3 eV": 0.55, "0 to 1.5 eV": 0.67}, "shares_at_the_fermi_level_percent": {"Zr 4d": 47, "Hf 5d": 37, "Ir 5d": 6, "Bi 6p": 2, "the rest": 8}, "states_at_the_fermi_level_per_eV_per_atom_of_its_element": {"Hf 5d": 0.65, "Zr 4d": 0.82, "Ir 5d": 0.34, "Bi 6s": 0.006, "Bi 6p": 0.044}}, "ground_state": {"method": "r²SCAN", "program": "our DFT code", "energy_above_hull_meV_per_atom": 0, "magnetic_order": "none"}, "notes_on_the_results": {"notes": ["Within 1.5 eV of the Fermi level the density of states, per eV and atom and averaged over about 0.1 eV, is highest (1.22) at −1.20 eV. It stays above half of that from −1.43 to −0.08 eV. Within 1.5 eV of the Fermi level it is lowest (0.49) at +0.85 eV."]}, "run_times": {"this_property": ["Our DFT code, r²SCAN single point with density of states (9 atoms, 250 k-points, 1,800-point k-mesh for the density of states): 39 s on 16 vCPUs (AMD EPYC)."]}}